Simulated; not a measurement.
{"formula": "Y2ScTe2", "space_group": "P4/mbm", "property": "orbital make-up of the electronic states", "method": {"name": "r²SCAN+rVV10, with Löwdin's projections of the states", "program": "our DFT code", "known_error": "In our tests on 61 crystals, our DFT code and VASP agreed within 0.05 eV on a centre and 1 point on a share nine times in ten, but another choice of orbitals often changes a share by 10 to 60% of itself, and typically moves a centre by 0.1 eV, or by 0.3 for an early metal's d and 0.7 for a metal's p."}, "notes": ["Our DFT code projects the states on free atoms' orbitals, made orthogonal by Löwdin's method, and our own script averages over energy, so counts and shares are approximate.", "A shell's centre is the mean energy of the middle 80% of its filled states, over all its element's atoms, and its marks are the means around their 10% and 90% points. Its count includes its share of the bonds, so a formally empty shell has one too.", "Energies are from the Fermi level, and states are counted down to −17 eV. A shell may have gaps between its marks, so its centre is a mean and needn't be a level. Weight in a distant band can pull a mark far out, and the centre too.", "Densities of states are of both spins, and are converged to about 5%, except beside narrow peaks and in dips. Those at the Fermi level are averaged over about 0.1 eV, so beside a steep edge they take in its tail.", "The rest of the states lies in shells that aren't named, such as most elements' outer s, or in no orbital, as between the atoms. Most metals' empty p shells aren't projected on, so their neighbours' counts and shares take in part of that weight.", "The d shells of Y and Sc are wide enough to take in part of the neighbours' states, so their weight in the filled states and at the Fermi level can be too high.", "These states are calculated without spin–orbit coupling, which would split Te 5p."], "caution": "The crystal's structure or ground state is in some doubt; see the notes after the results.", "structure": {"cell": {"a": 8.076, "c": 4.042}, "sites": [["Y", "4g", 0.1526, 0.6526, 0], ["Sc", "2b", 0, 0, 0.5], ["Te", "4h", 0.3495, 0.8495, 0.5]], "relaxed_in": "r²SCAN+rVV10", "starting_structure": "a calculated one from the Alexandria database"}, "values": {"filled_shells": {"Y 4d": {"electrons_per_atom": 2.4, "centre_eV": -2.53, "lower_mark_eV": null, "upper_mark_eV": -0.2}, "Sc 3d": {"electrons_per_atom": 1.9, "centre_eV": -1.24, "lower_mark_eV": -5.2, "upper_mark_eV": -0.1}, "Te 5s": {"electrons_per_atom": 1.6, "centre_eV": -12.85, "lower_mark_eV": -13.4, "upper_mark_eV": -11.7}, "Te 5p": {"electrons_per_atom": 4.4, "centre_eV": -4.6, "lower_mark_eV": -6.0, "upper_mark_eV": -3.2}}, "states_at_the_fermi_level_per_eV_per_atom": 0.6, "mean_states_per_eV_per_atom_in_ranges_from_the_fermi_level": {"−1.5 to 0 eV": 0.64, "−0.3 to 0 eV": 0.8, "0 to 0.3 eV": 0.63, "0 to 1.5 eV": 0.84}, "shares_at_the_fermi_level_percent": {"Y 4d": 47, "Sc 3d": 39, "Te 5p": 4, "Te 5s": 1, "the rest": 10}, "states_at_the_fermi_level_per_eV_per_atom_of_its_element": {"Y 4d": 0.71, "Sc 3d": 1.18, "Te 5s": 0.012, "Te 5p": 0.056}}, "ground_state": {"method": "r²SCAN+rVV10", "program": "our DFT code", "energy_above_hull_meV_per_atom": 111, "magnetic_order": "antiferromagnetic"}, "notes_on_the_results": {"notes": ["Part of Y 4d lies far down, among the s bands, which pull its lower mark down to −8.3 eV, so that isn't given as a value.", "Within 1.5 eV of the Fermi level the density of states, per eV and atom and averaged over about 0.1 eV, is highest (1.14) at −0.40 eV. It stays above half of that from −0.58 to +0.28 eV. Within 1.5 eV of the Fermi level it is lowest (0.20) at the lower end of that range.", "The remaining notes are on the crystal's structure and ground state.", "Only some starts reach its moments, and DFT often gives such a metal moments that the real one lacks, so this one's may not be real."]}, "run_times": {"this_property": ["Our DFT code, r²SCAN+rVV10 single point with density of states (20 atoms, 5×5×5 k-mesh, 8×8×8 k-mesh for the density of states, spin-polarised): 98 s on 16 vCPUs (Intel Xeon)."]}}